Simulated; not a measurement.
{"formula": "PrCu2Sn2", "space_group": "P4/nmm", "property": "Bader charges", "method": {"name": "r²SCAN, with Bader's analysis of the density", "program": "our DFT code", "known_error": "In our tests on ten compounds of lanthanides with 4f in the core, our DFT code's charge on the lanthanide was 0.03 to 0.08 e higher than VASP's, and no other element's differed by more."}, "notes": ["Sites are numbered by element in the order of the structure's list, and are given only where an element's atoms differ by 0.05 e or more.", "A Bader charge is not an oxidation state: in a salt it's usually smaller, and in an alloy it also counts how the atoms share the space.", "Our own script averages the atoms' charges, and gives any maximum of the density on a bond between two like atoms of a non-metal or metalloid to those atoms.", "Electrons between the atoms, as in an electride, count as an atom's unless the density has a maximum there.", "The values leave out spin–orbit coupling.", "The remaining notes are on the crystal's structure and ground state.", "Pr is calculated as trivalent, with its 4f electrons held in the core, so their moment and levels are left out. Its PAW file is pslibrary's, regenerated with an added f projector that was set by agreement with VASP.", "The ground state's values with spin–orbit coupling are our DFT code's without it, plus the changes that VASP finds in r²SCAN, since our DFT code can't add it with our PAW files that hold 4f electrons in the core."], "caution": "The crystal's structure or ground state is in some doubt; see the notes after the results.", "values": {"mean_charges_e": {"Pr": 1.52, "Cu": -0.43, "Sn": -0.33}, "charges_of_unlike_sites_e": {"Cu1": -0.38, "Cu2": -0.49, "Sn1": -0.21, "Sn2": -0.44}, "mean_basin_volumes_Å3": {"Pr": 22.4, "Cu": 16.8, "Sn": 24.7}}, "structure": {"origin_choice": 2, "cell": {"a": 4.466, "c": 10.568}, "sites": [["Pr", "2c", 0.25, 0.25, 0.2384], ["Cu", "2a", 0.75, 0.25, 0], ["Cu", "2c", 0.25, 0.25, 0.6348], ["Sn", "2b", 0.75, 0.25, 0.5], ["Sn", "2c", 0.25, 0.25, 0.8744]], "relaxed_in": "r²SCAN", "starting_structure": "a calculated one from the Materials Project"}, "ground_state": {"method": "r²SCAN", "program": "our DFT code", "energy_above_hull_meV_per_atom": 0, "magnetic_order_without_4f_moments": "none"}, "notes_on_the_results": {"notes": ["The remaining notes are on the crystal's structure and ground state.", "Learned potentials relaxed some other structures of this formula and put them higher, and DFT didn't calculate them, so one may still be lower."]}, "run_times": {"this_property": ["Our DFT code, r²SCAN single point with Bader charges (10 atoms, 432 k-points): 33 s on 4 vCPUs (AMD EPYC)."]}}